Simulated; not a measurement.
{"formula": "Ca2Sb", "space_group": "I4/mmm", "property": "point defect", "of": {"defect": "Ge on Sb's site"}, "method": {"name": "r²SCAN+rVV10 supercell at one k-point, searched from several starting structures in PBEsol, corrected for its size, and set against HSE06's band edges", "program": "VASP 6.6.1, with our DFT code for the band edges and the permittivity, and pydefect 0.10.1 for the correction", "known_error": "Twenty-four acceptors' levels were 0.26 eV from measured ones on average, and mostly too deep; formation energies were 0.5 eV off for Schottky and Frenkel pairs, nearly all in halides, and a like calculation of neutral oxygen vacancies was 0.8 eV off; those tests had no host whose gap r²SCAN closes."}, "notes": ["Charges from +1 to −1 were calculated, in a supercell of 48 atoms whose images lie 9.5 Å apart. There, at one mean-value k-point, away from Γ, VASP relaxed eight defect structures with PBEsol, and then, with r²SCAN+rVV10, the best at each charge that the defect held. A relaxation stops, often at its first step in the second functional, once it is predicted to gain under 4 meV more in the first or 8 meV in the second, and that gain is counted. One that runs out of steps may have up to 50 meV left. The size correction (after Kumagai and Oba) uses a static permittivity of 17 to 20 by axis, from our DFT code's perturbation theory with r²SCAN. That functional gives this crystal a direct gap of only 0.19 eV, so the permittivity is a rough one, from a coarse k-mesh that avoids the points of high symmetry.", "Only the nearest neighbours are listed, so longer bonds may be left out."], "caution": "Some of these results are doubtful; see the notes after them.", "structure": {"cell": {"a": 4.74, "c": 16.645}, "sites": [["Ca", "4c", 0, 0.5, 0], ["Ca", "4e", 0, 0, 0.1752], ["Sb", "4e", 0, 0, 0.3644]], "relaxed_in": "r²SCAN+rVV10", "starting_structure": "a calculated one from the Materials Project"}, "values": {"host_band_gap_eV": 0.43, "stable_charges": [0, -1], "further_charges_may_be_stable": true, "transition_levels": [{"charges": "0/-1", "above_valence_band_eV": null, "below_conduction_band_eV": null}], "formation_energy_with_fermi_level_at_valence_band_top_eV": {"0": null, "-1": 0.82}, "formation_energy_with_fermi_level_in_mid_gap_eV": 0.61, "growth_for_these_energies": {"favours_the_defect": "most", "chemical_potentials_from_elements_at_0_K_eV": {"Ge": -2.15, "Sb": -3.14}, "in_equilibrium_with": ["solid Ca₂Ge from the Materials Project"]}}, "ground_state": {"method": "r²SCAN+rVV10", "program": "our DFT code", "energy_above_hull_meV_per_atom": 0, "magnetic_order": "none"}, "notes_on_the_results": {"notes": ["Aligned by the mean electrostatic potential, HSE06's valence-band top lies 0.19 eV below r²SCAN+rVV10's, and its conduction-band bottom 0.17 eV above r²SCAN+rVV10's, whose gap is 0.08 eV with the supercell's settings. Spin–orbit coupling is left out, and may narrow that gap by up to a few tenths of an eV. Unless it is said below, a deep level stays put while those edges move, so its depth changes by that edge's shift.", "The level (0/−1) isn't settled: at a charge of 0, not every starting structure settled in the search for a distortion that traps its hole. It isn't known whether the defect can turn positive.", "At a charge of −1, it has 9 Ca at 3.06 to 3.31 Å, where Sb had 9 Ca at 3.15 to 3.42 Å.", "These further numbers aren't settled. A state at a charge of 0 isn't counted, since a carrier might trap itself more deeply. If it is counted, then by r²SCAN+rVV10's own states, at 0 and −1, (0/−1) lies 0.08 eV above the valence-band top. A carrier in a wide orbital is counted from its band edge there, and moves with it from r²SCAN to HSE06. The energy of so spread a hole depends on the cell. At its one k-point, the perfect crystal's highest filled level lies 0.03 eV below the valence-band top.", "These numbers aren't settled, and are only for information. With the Fermi level at the valence-band top, the formation energy came out at 0.79 eV or less at a charge of 0. A bound isn't a run's energy, but that of the next charge with a weakly bound carrier added.", "The remaining notes are on the crystal's structure and ground state.", "In r²SCAN+rVV10, a gap as narrow as this crystal's is often half the real one, or less."]}, "run_times": {"this_property": ["Our DFT code, r²SCAN single point, 2 runs (6 atoms): 4 s (75 k-points) and 7 s (243 k-points) on 4 vCPUs (AMD EPYC).", "Our DFT code, r²SCAN single point with band energies, 2 runs (6 atoms, 147 k-points): 8 s (bands at 10 k-points) and 9 s (bands at 67 k-points) on 4 vCPUs (AMD EPYC).", "Our DFT code, HSE06 single point with band energies, 2 runs (6 atoms, 72 k-points): 44 s (bands at 2 k-points) and 61 s (bands at 3 k-points) on 16 vCPUs (Intel Xeon).", "Our DFT code, r²SCAN single point with band energies (6 atoms, 147 k-points, bands at 4 k-points): 11 s on 4 vCPUs (Intel Xeon).", "Our DFT code, r²SCAN DFPT permittivity and Born charges with their ground state (6 atoms, 75 k-points): 7.8 min on 4 vCPUs (Intel Xeon).", "Our DFT code, r²SCAN DFPT Γ-point phonons with their ground state (6 atoms, 75 k-points): 21 min on 4 vCPUs (Intel Xeon).", "pydefect, finite-size charge corrections, 7 runs: 3 s each on 4 vCPUs (AMD EPYC), summing to 21 s.", "Its runs, timed or not, include those on the perfect crystal, and any on an element, but not those behind its hull of competing phases."]}}